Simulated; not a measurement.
{"formula": "BaAgAlF6", "space_group": "P312", "property": "electronic permittivity and Born charges", "method": {"name": "HSE06 perturbation theory, with the ions held, on the structure from r²SCAN", "program": "dft", "known_error": "In our tests of HSE06 on 19 crystals without moments, the electronic permittivity was typically 2% from the measured one, and at worst 35% too low."}, "notes": ["The indices and the reflectance, at normal incidence, hold well below the gap and above the vibrations, and the polarisability is by Clausius and Mossotti's relation. A single permittivity is a mean over directions, and the single index and the reflectance follow from the mean electronic permittivity. The principal indices are listed lowest first, and the birefringence is their spread.", "Tensors have x along a and y in the plane of a and b, and a Born tensor is that of the atom at its site's listed position, with a row for each direction of the field.", "The remaining notes are on the crystal's structure and ground state.", "r²SCAN puts Cu's and Ag's filled d levels too high, so such a compound's gap is typically 1 to 2 eV too narrow, and can close."], "caution": "Some of these results are doubtful; see the notes after them.", "values": {"electronic_permittivity": 2.1, "refractive_index": 1.45, "principal_refractive_indices": [1.432, 1.456, 1.456], "birefringence": 0.024, "reflectance_below_the_gap": 0.033, "electronic_polarisability_Å3_per_formula_unit": 9.34, "electronic_permittivity_tensor": [[2.12, 0, 0], [0, 2.12, 0], [0, 0, 2.05]], "born_charges_e": [{"site": "Ag", "mean": 1.26, "tensor": [[1.45, 0, 0], [0, 1.45, 0], [0, 0, 0.89]]}, {"site": "Ba", "mean": 2.61, "tensor": [[2.55, 0, 0], [0, 2.55, 0], [0, 0, 2.72]]}, {"site": "Al", "mean": 2.92, "tensor": [[3.05, 0, 0], [0, 3.05, 0], [0, 0, 2.65]]}, {"site": "F", "mean": -1.13, "tensor": [[-1.12, -0.08, 0.09], [-0.07, -1.23, -0.36], [0.13, -0.36, -1.04]]}]}, "structure": {"cell": {"a": 5.731, "c": 5.139}, "sites": [["Ag", "1a", 0, 0, 0], ["Ba", "1d", "1/3", "2/3", 0.5], ["Al", "1e", "2/3", "1/3", 0], ["F", "6l", 0.4097, 0.0717, 0.7964]], "relaxed_in": "r²SCAN", "starting_structure": "a calculated one from the Alexandria database"}, "ground_state": {"method": "r²SCAN", "program": "dft", "energy_above_hull_meV_per_atom": 62, "magnetic_order": "none"}, "notes_on_the_results": {"notes": ["The structure's stability wasn't tested in HSE06. In r²SCAN a vibration at Γ is imaginary, at 53i cm⁻¹."]}, "run_times": {"this_property": ["HSE06 single point (9 atoms, 3×3×3 k-mesh): 8 s on 16 vCPUs (AMD EPYC).", "HSE06 DFPT permittivity and Born charges with their ground state (9 atoms, 3×3×3 k-mesh, further k-points of its own for the field's response): 50 s on 16 vCPUs (AMD EPYC).", "Together these used 15 vCPU-minutes."]}}